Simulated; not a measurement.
{"formula": "HgScPuO6", "space_group": "P-31c", "property": "relaxed structure and formation energy", "method": {"name": "r²SCAN", "program": "dft", "known_error": "On compounds of Pa to Cm in our tests, with or without rVV10, it missed over 50 measured formation enthalpies by 0.07 to 0.08 eV per atom and 147 volumes by 2.2% on average."}, "notes": ["A learned potential took the relaxation's first steps, and DFT finished it. No distortion of lower symmetry was looked for, except any that an order of spins or orbitals brings, so the crystal may be unstable against one.", "The values with spin–orbit coupling rest on a further run, with no atom moved and the spins started along c. All the others leave it out. With Pa to Cm we haven't tested the coupling's effect on the formation energy against measurement, and it can differ much between functionals and between programs.", "The hull is built from a list of measured and predicted phases of these elements, in the same method. Most of those were relaxed by a learned potential and then loosely by DFT, which in a few left the potential's cell as it was.", "In our tests the cohesive energies of 22 transition metals missed by 0.4 eV per atom on average, and a compound carries its elements' errors in proportion.", "In our tests the cohesive energies of Th to Cm missed by up to 1 eV per atom.", "The density takes Pu's mass number as 244.", "Our list of phases has no other structure of this formula, so none was compared.", "A partly filled 5f shell has several states in r²SCAN, and a calculation can end in one that is up to 0.1 eV per atom above the lowest, with another gap and another ranking of the magnetic orders.", "The moments on plutonium are the spins alone, without the orbital moment, which opposes the spin and is usually as large or larger. The real moments on plutonium, and their order, may be quite different, or they may vanish.", "Plutonium has no stable isotope, so this crystal is radioactive.", "With spin–orbit coupling a gap in r²SCAN is usually too narrow, so it needn't be nearer the real one than the gap without.", "r²SCAN can choose the wrong magnetic order, or give one to a crystal that really has none."], "caution": "Some of these results are doubtful; see the notes after them.", "structure": {"cell": {"a": 5.504, "c": 9.452}, "sites": [["Hg", "2b", 0, 0, 0], ["Sc", "2c", "1/3", "2/3", 0.25], ["Pu", "2d", "2/3", "1/3", 0.25], ["O", "12i", 0.0149, 0.3691, 0.6384]], "relaxed_in": "r²SCAN", "before_relaxation": {"source": "a calculated one from the Alexandria database", "space_group": "P-31c", "cell": {"a": 5.551, "c": 9.676}, "sites": [["Hg", "2b", 0, 0, 0], ["Sc", "2c", "1/3", "2/3", 0.25], ["Pu", "2d", "2/3", "1/3", 0.25], ["O", "12i", 0.0148, 0.3699, 0.6397]]}}, "values": {"formation_energy_eV_per_atom": -2.25, "energy_above_hull_meV_per_atom": 109, "cohesive_energy_eV_per_atom": 5.0, "band_gap_eV": 1.3, "gap_is_direct": false, "least_direct_gap_eV": 1.69, "density_g_per_cm3": 7.84, "volume_Å3_per_atom": 13.78, "magnetic_order": "antiferromagnetic", "kind_of_order_is_decided_in_this_method": false, "net_moment_μB_per_formula_unit": 0.0, "formation_energy_with_spin_orbit_eV_per_atom": -2.317, "band_gap_with_spin_orbit_eV": 1.07, "dimensions_of_bonding": 3, "is_polar": false, "nearest_neighbours_Å": {"Pu–O": 2.0, "Sc–O": 2.11, "Hg–O": 2.38}, "neighbours": {"Hg": "6 O at 2.38 Å [HgO₆ octahedron]", "Sc": "6 O at 2.11 Å [ScO₆ octahedron, angles 76 to 97°]", "Pu": "6 O at 2.00 Å [PuO₆ octahedron, angles 81 to 95°]", "O": "1 Pu at 2.00 Å, 1 Sc at 2.11 Å and 1 Hg at 2.38 Å"}, "shortest_distances_of_other_pairs_Å": {"Sc–Pu": 3.18, "Hg–Sc": 3.96, "Hg–Pu": 3.96}, "lowest_mixture_of_other_formulas": [{"formula": "PuO2", "space_group": "Fm-3m", "share_of_atoms": 0.333, "formation_energy_eV_per_atom": -3.581, "structure_is_from": "the Materials Project"}, {"formula": "Sc2O3", "space_group": "Ia-3", "share_of_atoms": 0.278, "formation_energy_eV_per_atom": -3.857, "structure_is_from": "the Materials Project"}, {"formula": "HgO", "space_group": "Pnma", "share_of_atoms": 0.222, "formation_energy_eV_per_atom": -0.403, "structure_is_from": "the Materials Project"}, {"formula": "O2", "space_group": "C2/m", "share_of_atoms": 0.167, "formation_energy_eV_per_atom": -0.028, "structure_is_from": "the Materials Project"}], "energy_above_that_mixture_meV_per_atom": 109}, "notes_on_the_results": {"notes": ["The lowest orders that were compared lie within 1 meV per magnetic atom of each other, so in this method the crystal would order only below about 10 K, if at all, unless other pairs of spins couple more strongly.", "Through its 6 O, Hg shares corners with 6 Sc and 6 Pu. Through its 6 O, Sc shares edges with 3 Pu, and corners with 6 Hg. Through its 6 O, Pu shares edges with 3 Sc, and corners with 6 Hg.", "The formation energy is relative to solid Hg, hcp Sc (ferromagnetic in r²SCAN, unlike the real metal; the moments lower that metal by about 40 meV per Sc atom), distorted δ-Pu (not its usual form, antiferromagnetic in r²SCAN, unlike the real metal) and O₂ molecules.", "The magnetic order is undecided, since the lowest states are too close to rank with confidence.", "The gap depends on the order: in r²SCAN and on the same k-points, another state, with a net moment of 1.0 μB per formula unit, has a gap that is 0.10 eV narrower.", "The band gap is indirect, from M to Γ. The least direct gap lies at Γ. r²SCAN puts the filled 5f levels of plutonium too high and the empty ones too low, so the real gap may be much wider than r²SCAN's, as it was by 1.5 to 2 eV in our tests of three dioxides."]}, "run_times": {"relaxation_and_ground_state": ["The learned potential PET-OMat, first guess at the structure, which DFT may not use (18 atoms): 7 s on 4 vCPUs (AMD EPYC).", "r²SCAN single point, 8 runs: from 13 s (18 atoms, 24 k-points, light settings) to 62 s (18 atoms, 48 k-points, spin-polarised) on 4 vCPUs (Intel Xeon), summing to 4.8 min.", "r²SCAN single point, 9 runs (spin-polarised): from 11 s (18 atoms, 196 k-points) to 57 s (36 atoms, 12 k-points, light settings) on 16 vCPUs, summing to 4.2 min.", "r²SCAN relaxation (18 atoms, 48 k-points, spin-polarised, 4 steps): 30 s on 16 vCPUs (Intel Xeon).", "r²SCAN single point with band energies, 2 runs (18 atoms, 196 k-points, spin-polarised): 24 s (bands at 52 k-points) and 40 s (bands at 21 k-points) on 16 vCPUs.", "r²SCAN single point with band energies (18 atoms, 24 k-points, bands at 10 k-points, spin-polarised): 81 s on 4 vCPUs (Intel Xeon).", "r²SCAN+SOC single point with band energies, 2 runs (18 atoms, 24 k-points): 35 s (bands at 10 k-points) and 2.2 min (with a search for the band edges over many further k-points) on 16 vCPUs (AMD EPYC).", "Together these used 2.7 vCPU-hours."]}}